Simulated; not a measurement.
{"formula": "LaAsO4", "space_group": "P2_1/c", "property": "Seebeck coefficient against doping and temperature", "of": {"carriers": "electrons"}, "method": {"name": "Boltzmann equation at a constant relaxation time, on r²SCAN's bands with spin–orbit coupling", "program": "The DFT code and BoltzTraP2 26.3.1", "known_error": "In our only tests with gaps over 1 eV in r²SCAN, on three oxides and TiCoSb, whose gaps reach 2.2 eV, it fell short of all 14 measured coefficients, typically by a third."}, "notes": ["BoltzTraP2 interpolated the bands from 72 k-points that symmetry leaves distinct, and misses further points near the edges by about 4 meV.", "Each mass is that of one parabolic band with as many electrons and the same conductivity or Seebeck coefficient. The Seebeck mass is null where no such band was found.", "The values without an axis are for grains of all orientations side by side. In so low a symmetry the axes are the conductivity's principal ones, which are found anew at each doping and temperature.", "While one sign of carrier conducts, the coefficient depends on how the relaxation time changes with energy, and not on its length. The second set of values has scattering in proportion to the density of states, which in doped crystals missed measurements by more, nearly always falling short, and sometimes had the wrong sign.", "The highest power factor is sought among the dopings of 10¹⁷ to 10²¹ per cm³ that give the coefficient the carriers' own sign, and leave the Fermi level within 0.5 eV of the gap.", "Doping only moves the Fermi level in the static crystal's bands, which is crude at 10²¹ per cm³. Phonon drag and polarons are left out, and whether the crystal can be so doped or so heated isn't calculated.", "The remaining notes are on the crystal's structure and ground state.", "The gap in r²SCAN is typically 20 to 30% too narrow, by our tests."], "structure": {"cell": {"a": 6.777, "b": 7.234, "c": 8.448, "beta": 126.32}, "sites": [["La", "4e", 0.1829, 0.1544, 0.2823], ["As", "4e", 0.3094, 0.6632, 0.1958], ["O", "4e", 0.1067, 0.6597, 0.6103], ["O", "4e", 0.1791, 0.0019, 0.7471], ["O", "4e", 0.3416, 0.6086, 0.0174], ["O", "4e", 0.3986, 0.2142, 0.1195]], "relaxed_in": "r²SCAN", "starting_structure": "a calculated one from the Materials Project"}, "values": {"net_doping_per_cm3": [1e+18, 1e+19, 1e+20, 1e+21], "seebeck_coefficient_microvolt_per_K": {"300 K": [-416, -223, -66, 0], "600 K": [-525, -330, -154, -41], "900 K": [-652, -454, -263, -103]}, "seebeck_coefficient_with_scattering_by_density_of_states_microvolt_per_K": {"300 K": [-366, -178, -23, 100], "600 K": [-472, -277, -99, 35], "900 K": [-599, -401, -209, -40]}, "seebeck_coefficient_by_axis_microvolt_per_K": {"best conducting": {"300 K": [-416, -223, -68, -17], "600 K": [-526, -331, -155, -52], "900 K": [-653, -455, -268, -110]}, "second": {"300 K": [-417, -224, -66, 3], "600 K": [-528, -332, -157, -41], "900 K": [-657, -459, -264, -102]}, "third": {"300 K": [-416, -223, -63, 20], "600 K": [-522, -326, -148, -28], "900 K": [-646, -448, -256, -93]}}, "conductivity_over_relaxation_time_1e18_per_ohm_m_s": {"300 K": [0.049, 0.48, 4.0, 7.9], "600 K": [0.028, 0.27, 2.1, 6.0], "900 K": [0.0078, 0.077, 0.69, 3.5]}, "conductivity_over_relaxation_time_by_axis_1e18_per_ohm_m_s": {"best conducting": {"300 K": [0.051, 0.5, 4.2, 8.9], "600 K": [0.03, 0.29, 2.2, 6.5], "900 K": [0.0082, 0.081, 0.73, 3.8]}, "second": {"300 K": [0.05, 0.49, 4.1, 8.8], "600 K": [0.029, 0.28, 2.2, 6.4], "900 K": [0.0082, 0.081, 0.73, 3.8]}, "third": {"300 K": [0.045, 0.45, 3.7, 5.9], "600 K": [0.026, 0.25, 1.9, 5.0], "900 K": [0.007, 0.069, 0.61, 3.0]}}, "fermi_level_above_the_conduction_band_bottom_eV": {"300 K": [-0.06, 0.01, 0.13, 0.28], "600 K": [-0.2, -0.08, 0.06, 0.21], "900 K": [-0.43, -0.25, -0.08, 0.11]}, "conductivity_mass_in_electron_masses": {"300 K": [0.58, 0.58, 0.7, 3.6], "600 K": [1.0, 1.0, 1.4, 4.7], "900 K": [3.6, 3.7, 4.1, 8.0]}, "seebeck_mass_in_electron_masses": {"300 K": [0.55, 0.54, 0.48, null], "600 K": [0.64, 0.64, 0.68, 0.69], "900 K": [1.1, 1.1, 1.2, 1.2]}, "highest_power_factor_over_relaxation_time_1e10_W_per_m_K2_s": {"300 K": 2.8, "600 K": 5.0, "900 K": 5.5}, "doping_at_that_power_factor_per_cm3": {"300 K": 3e+19, "600 K": 7e+19, "900 K": 3e+20}, "seebeck_coefficient_at_that_power_factor_microvolt_per_K": {"300 K": -152, "600 K": -177, "900 K": -190}, "gap_of_these_bands_eV": 5.14}, "ground_state": {"method": "r²SCAN", "program": "dft", "energy_above_hull_meV_per_atom": 0, "magnetic_order": "none"}, "notes_on_the_results": {"notes": ["The bands have a gap of 5.14 eV, against a gap of 5.14 eV without spin–orbit coupling. r²SCAN puts empty f bands too low and filled ones too high, so these results would be unreliable if the narrow f bands of La lay near a band edge, which this calculation doesn't tell.", "Within 0.3 eV of their bottom, the conduction bands have minima at Γ (one valley)."]}, "run_times": {"this_property": ["r²SCAN+SOC single point with band energies, 3 runs (24 atoms, 36 k-points): from 18 s (bands at 5 k-points) to 49 s (bands at 63 k-points) on 16 vCPUs (AMD EPYC), summing to 1.8 min.", "BoltzTraP2, band interpolation and Boltzmann transport (24 atoms, 42 bands, 72 irreducible k-points): 14 s on 4 vCPUs (AMD EPYC).", "BoltzTraP2, band interpolation and search for valleys (24 atoms, 42 bands, 72 irreducible k-points): 4 s on 4 vCPUs (AMD EPYC).", "Together these used 29 vCPU-minutes."]}}